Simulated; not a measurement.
{"formula": "Rb3U4O12", "space_group": "R-3m", "property": "magnetic ground state among collinear orders", "method": {"name": "r²SCAN+U (U = 1 eV on uranium)", "program": "dft", "known_error": "On oxides and halides of Ce and uranium we have tested it on only two measured magnets, which are too few to give its error."}, "notes": ["The moments are spins alone, and a site's is that within a sphere whose radius is about 0.4 of its atom's shortest bond.", "A label such as U2 counts that element's sites, in the structure's order.", "The values with spin–orbit coupling rest on a further run, with no atom moved and the spins started along c. All the others leave it out. A small change in an actinide's spin doesn't show that the coupling matters little.", "The moments on uranium are the spins alone, without the orbital moment, which opposes the spin and is usually as large or larger. The real moments on uranium, and their order, may be quite different, or they may vanish.", "In our tests on UO₂, CeO₂ and CeF₃, the gap in r²SCAN+U was about 1 to 3 eV too narrow (against the measured gaps in Chen and Kaltsoyannis, J. Phys. Chem. C 126, 11426, 2022; Lukens et al., Chemical Science, 2023; and Itoh et al., Journal of Luminescence, 2009).", "With spin–orbit coupling a gap in r²SCAN+U is usually too narrow, so it needn't be nearer the real one than the gap without.", "With a U, an order of the f orbitals can distort a crystal far more than it really does."], "caution": "Some of these results are doubtful; see the notes after them.", "values": {"magnetic_order": "antiferromagnetic", "kind_of_order_is_decided_in_this_method": true, "net_moment_μB_per_formula_unit": 0.0, "site_moments_μB": {"U2": [0.93, -0.93]}, "with_spin_orbit": {"sizes_of_spin_moments_μB": {"U": {"from": 0.03, "to": 0.86}}}, "without_it_on_the_same_k_points": {"sizes_of_spin_moments_μB": {"U": {"from": 0.03, "to": 0.93}}}, "list_of_orders": [{"order": "the ground state's order (spins opposed in all of the U2–U2 pairs at 4.30 Å and none at 6.07 Å)", "energy_meV_per_magnetic_atom": -11.8}, {"order": "spins opposed in 2/3 of the U2–U2 pairs at 4.30 Å and 2/3 at 6.07 Å", "energy_meV_per_magnetic_atom": -7.9}, {"order": "spins opposed in 1/3 of the U2–U2 pairs at 4.30 Å and 2/3 at 6.07 Å", "energy_meV_per_magnetic_atom": -3.9}, {"order": "spins opposed in 1/3 of the U2–U2 pairs at 4.30 Å and half at 6.07 Å", "energy_meV_per_magnetic_atom": -3.7}, {"order": "parallel spins", "energy_meV_per_magnetic_atom": 0}]}, "structure": {"cell": {"a": 12.139, "c": 7.452}, "sites": [["Rb", "9d", 0.5, 0, 0.5], ["U", "3a", 0, 0, 0], ["U", "9e", 0.5, 0, 0], ["O", "18g", 0.2543, 0, 0.5], ["O", "18h", 0.0824, 0.9176, 0.1572]], "relaxed_in": "r²SCAN+U (U = 1 eV on uranium)", "starting_structure": "a calculated one from the Alexandria database"}, "ground_state": {"method": "r²SCAN+U", "program": "dft", "energy_above_hull_meV_per_atom": 24}, "notes_on_the_results": {"notes": ["By their coarse meshes of k-points, the list's energies can be several meV off.", "The crystal's relaxation began in space group Im-3m with 19 atoms in the primitive cell, and didn't keep that symmetry.", "Spins are opposed in all of the U2–U2 pairs at 4.30 Å and in none at 6.07 Å. The spins form alternating (001) layers, 2.5 Å apart. In the usual cubic axes of the undistorted crystal, they are (111) layers. The pairs that O bridges at over 140° are U–O–U at 4.30 Å (177°), all opposed.", "This is the lowest state found from six collinear starts. The list's distances and energies, per magnetic atom, are from rougher runs with fewer k-points, on the structure relaxed from parallel spins. With the full k-points, and relaxed only where that promised a gain, this state lies 12.0 meV per magnetic atom below parallel spins. Relaxing this order promised next to no gain, so its structure is the one to which the parallel start relaxed. The list leaves out the state without moments, which lies at +879. The atoms that count as magnetic here are 3/4 of the U.", "The electrons with a U may settle in several states, and this is the lowest that a search found in this cell. The orbitals with a U have less symmetry than the starting structure, and the atoms were free to follow. A run that starts from free atoms' orbitals, with high parallel spins, ends instead in a metal. That lies 10 meV per atom above the lowest state that a search of the orbitals finds, with both on a starting guess that a learned potential had relaxed and DFT hadn't.", "The ground state's band edges weren't searched for again with spin–orbit coupling, so its gap with that may be too wide."]}}